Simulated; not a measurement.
{"formula": "HfPt", "space_group": "Cmcm", "property": "relaxed structure and formation energy", "method": {"name": "r²SCAN", "program": "dft", "known_error": "On alloys and other crystals with few anions or none in our tests, it missed measured formation enthalpies by 0.05 eV per atom and volumes by 1.5% on average."}, "notes": ["A learned potential took the relaxation's first steps, and DFT finished it. No distortion of lower symmetry was looked for, except any that an order of spins or orbitals brings, so the crystal may be unstable against one.", "The values with spin–orbit coupling rest on a further run, with no atom moved. All the others leave it out.", "The hull is built from a list of measured and predicted phases of these elements, in the same method. Most of those were relaxed by a learned potential and then loosely by DFT, which in a few left the potential's cell as it was.", "In our tests the cohesive energies of 22 transition metals missed by 0.4 eV per atom on average, and a compound carries its elements' errors in proportion.", "The states at the Fermi level are averaged over about 0.1 eV.", "The formation energy is relative to hcp Hf and fcc Pt."], "structure": {"cell": {"a": 3.381, "b": 10.321, "c": 4.277}, "sites": [["Hf", "4c", 0, 0.1421, 0.25], ["Pt", "4c", 0, 0.4074, 0.25]], "relaxed_in": "r²SCAN", "before_relaxation": {"source": "a calculated one from the Materials Project", "space_group": "Cmcm", "cell": {"a": 3.37, "b": 10.32, "c": 4.263}, "sites": [["Hf", "4c", 0, 0.1423, 0.25], ["Pt", "4c", 0, 0.4069, 0.25]]}}, "values": {"formation_energy_eV_per_atom": -1.221, "energy_above_hull_meV_per_atom": 0, "cohesive_energy_eV_per_atom": 7.24, "band_gap_eV": 0.0, "states_at_fermi_level_per_eV_per_atom": 0.4, "unenhanced_sommerfeld_coefficient_mJ_per_K2_per_mol_of_atoms": 0.94, "density_g_per_cm3": 16.63, "volume_Å3_per_atom": 18.66, "magnetic_order": "none", "formation_energy_with_spin_orbit_eV_per_atom": -1.218, "band_gap_with_spin_orbit_eV": 0.0, "states_at_fermi_level_with_spin_orbit_per_eV_per_atom": 0.41, "dimensions_of_bonding": 3, "is_polar": false, "nearest_neighbours_Å": {"Hf–Pt": 2.74}, "neighbours": {"Hf": "7 Pt (1 at 2.74, 4 at 2.77 and 2 at 2.95 Å) and 6 Hf (2 at 3.38 and 4 at 3.52 Å)", "Pt": "7 Hf (1 at 2.74, 4 at 2.77 and 2 at 2.95 Å) and 2 Pt at 2.87 Å"}, "lowest_mixture_of_other_formulas": [{"formula": "Hf7Pt10", "space_group": "Cmce", "share_of_atoms": 0.586, "formation_energy_eV_per_atom": -1.201, "structure_is_by_analogy": true}, {"formula": "Hf5Pt3", "space_group": "P6_3/mcm", "share_of_atoms": 0.414, "formation_energy_eV_per_atom": -0.915, "structure_is_by_analogy": true}], "energy_above_that_mixture_meV_per_atom": -139}, "measured": ["The measured enthalpy of formation is −1.171 ± 0.062 eV per atom, taken here to be of the form with space group Cmcm (quoted by Krarcha et al., Diffusion and Defect Data, 2016).", "A measured enthalpy of formation is usually for about 298 K, and from the elements in their standard states. It includes zero-point motion and the heat that the compound and its elements take up from 0 K, which a calculated formation energy leaves out.", "Measured: formation enthalpy -226 kJ/mol (experimental value quoted from Gachon et al.).", "Measured on HfPt (Pm-3m): volume 16.85 Å³/atom (diffraction)."], "notes_on_the_results": {"notes": ["Learned potentials relaxed some other structures of this formula and put them higher, and DFT didn't calculate them. The nearest are in space groups Pmma and Pm-3m, and are estimated to lie about 145 and 210 meV per atom higher.", "The relaxed crystal is itself among the listed phases, one from the Materials Project, and the Materials Project or the COD lists a sample in its space group.", "No lower state came from starting with parallel spins."]}, "run_times": {"relaxation_and_ground_state": ["r²SCAN single point, 4 runs (4 atoms): from 4 s (432 k-points, light settings) to 18 s (432 k-points, spin-polarised, light settings) on 4 vCPUs (AMD EPYC), summing to 37 s.", "r²SCAN relaxation (4 atoms, 540 k-points, 7 steps): 27 s on 4 vCPUs (AMD EPYC).", "r²SCAN relaxation (4 atoms, 3,000 k-points, 6 steps): 92 s on 16 vCPUs (AMD EPYC).", "r²SCAN single point with band energies (4 atoms, 576 k-points, bands at 490 k-points): 13 s on 4 vCPUs (AMD EPYC).", "r²SCAN single point with density of states (4 atoms, 1,944 k-points): 41 s on 4 vCPUs (Intel Xeon).", "r²SCAN+SOC single point with density of states (4 atoms, 1,944 k-points): 1.9 min on 16 vCPUs (Intel Xeon).", "Together these used 63 vCPU-minutes."]}}